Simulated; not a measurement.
{"material": "amorphous ZrSiO₄", "defect": "interstitial Cu", "method": "These results are calculated by density functional theory, in the hybrid HSE06 unless a key names another functional. The film is modelled by 6 periodic cells, with no surface, which were chosen from 8 for a low energy, a wide gap and few dangling bonds. First the learned potential PET-MAD-S 1.6 quenched them from the melt at about 70 K/ps, with springs to keep hot anions from pairing. r²SCAN then aged each by keeping whichever of over 100 local disturbances lowered it, and r²SCAN+rVV10 relaxed it to zero stress. Plain r²SCAN then relaxed its atoms once more. Each site is a random hollow of a cell. The film only relaxes about the defect, and isn't melted or annealed with it, so an impurity that was there during growth may be bonded otherwise. The search can move the defect by a bond or more, and to another place at each charge. Our plane-wave PAW DFT code relaxed each charge at fixed volume and spin, first in r²SCAN (500 eV) from distorted starts and from the neighbouring charges' structures, and then in HSE06 (450 eV) from the best of those, at Γ. Spin–orbit coupling and zero-point motion are left out. Charged cells have Kumagai and Oba's correction, and vertical levels that of Gake et al., both in our own code, with the film's dielectric constants from perturbation theory in r²SCAN, at Γ in one to three of its cells.", "known_error": "In our tests, mostly on vacancies, H and main-group guests in oxides and nitrides, a site's thermodynamic level in HSE06 moved by 0.05 eV in VASP at the same structures (root mean square), by 0.2 in a cell four times as large, and by 0.2 with 60% more starts, which moved a mean of six sites by 0.1. Most hardly moved, and a few by 1 eV or more. Those starts moved HSE06's vertical levels by 0.4 eV, and formation energies in both HSE06 and r²SCAN by 0.2, apart from two sites in Si₃N₄. Where we compared them, HSE06's gaps of such cells lay from about 1.5 eV under measured ones (SiO₂ and AlN) to about 1 over (Nb₂O₅), so whether a level near an edge is in a real film's gap isn't settled.", "check_against_measurements": "In HSE06, eleven vertical levels in amorphous oxides were 0.9 eV from measured absorption, photoemission and detrapping energies (root mean square), which misses our bar of 0.6, though an absorption also has the attraction that these leave out. The error in a change was 1.2 eV, against 2.1 for predicting none. HSE06's thermodynamic levels in two silicate glasses failed against redox potentials in melts: under 80% of pairs were in order, and changes were worse than predicting none. A melt compensates each charge and these cells don't, and the errors follow the defect's charge, by about 1 eV for each unit.", "definitions": "A level is the Fermi level at which two relaxed charges are equal in energy, whatever barrier lies between them. A vertical level keeps the atoms of its first charge, and has no attraction between electron and hole. Each method's edges are its own highest filled and lowest empty levels of the same cell with nothing added. They can be tail states, and they and the film's own traps can lie on the miscoordinated atoms that a fast quench leaves. U is the level at which a charge gains an electron less that at which it loses one. It is given only at sites where every carrier is on or beside the defect, and the spin on the Cu changes in both steps with no bond between anions made or broken, so its mean needn't be the difference of the mean levels. A carrier counts as spread if under about half of it lies in a sphere of 15 atoms' volume. So small a cell can't hold a shallow, hydrogen-like state. A state with no unpaired electron is spin-restricted. Each method has its own state of each charge, which is the lowest that it found, except that one with a spread carrier has to be 0.7 eV lower to count, and one with a carrier trapped elsewhere 0.5 eV. Charges that weren't tried can be lower, as the film itself can trap further carriers. A bond is any contact within 0.45 Å of the covalent radii's sum that no third atom bridges at over 80°. Formation energies have the Fermi level at the method's own valence edge, and exchange atoms with fcc Cu. They leave out what the glass itself gained, where undoing the defect shows a gain. If the Cu held all the change, its formal valence would be the charge. An atom's spin or share is that in its Voronoi cell.", "charges_tried": ["+3", "+2", "+1", "0", "−1"], "site": "2 of 6", "place_angstrom": [2.77, 5.06, 7.59], "the_host_cells_atoms_by_number_of_bonds_in_r2scan": {"O": {"2": 32, "3": 39, "4": 1}, "Si": {"4": 18}, "Zr": {"5": 3, "6": 7, "7": 8}}, "structure_before_relaxing_made_from_the_r2scan_host": {"lattice_angstrom": [[11.028, 0.114, 0.381], [0.112, 11.26, 0.017], [0.367, 0.01, 11.612]], "positions_angstrom": {"O1": [5.9, 6.84, 2.68], "O2": [11.51, 11.15, 10.94], "O3": [-0.08, 6.08, 7.48], "O4": [7.45, 10.49, 5.19], "O5": [1.99, 9.55, 8.91], "O6": [4.42, 2.88, 4.65], "O7": [8.17, 1.47, 6.29], "O8": [6.18, 8.03, 11.2], "O9": [11.1, 9.07, 1.96], "O10": [3.85, 5.33, 5.72], "O11": [1.14, 10.84, 6.61], "O12": [5.14, 4.31, 2.47], "O13": [6.89, -0.25, 10.3], "O14": [5.23, 5.64, 10.82], "O15": [6.33, 10.91, 7.71], "O16": [4.76, 4.67, 8.41], "O17": [9.39, 10.22, 3.48], "O18": [1.28, 6.15, 5.4], "O19": [2.7, 10.31, 11.41], "O20": [9.18, 3.65, 7.45], "O21": [5.06, 1.32, 9.52], "O22": [7.92, 8.37, 1.56], "O23": [2.5, 5.04, 3.43], "O24": [4.96, 10.0, 1.11], "O25": [2.21, 4.19, 0.99], "O26": [0.69, 2.37, -0.25], "O27": [0.73, 9.95, 4.07], "O28": [0.64, 6.53, 1.48], "O29": [8.57, 1.56, 2.5], "O30": [10.12, 5.06, 4.32], "O31": [0.73, 7.97, 10.87], "O32": [3.21, 3.15, 10.12], "O33": [4.71, 0.4, 5.49], "O34": [3.58, 7.67, 10.35], "O35": [8.69, 6.06, 6.06], "O36": [5.48, 9.4, 3.85], "O37": [2.67, 9.38, 2.21], "O38": [9.8, 10.63, 6.08], "O39": [6.49, 1.42, 3.72], "O40": [2.38, 7.22, 7.5], "O41": [5.49, 8.11, 7.44], "O42": [6.31, 1.74, 0.93], "O43": [1.35, 2.84, 3.07], "O44": [0.28, 8.41, 6.22], "O45": [6.96, 8.01, 5.37], "O46": [8.93, 7.3, 3.62], "O47": [3.3, 7.43, 4.28], "O48": [8.22, 8.9, 7.86], "O49": [6.65, 3.68, 10.05], "O50": [3.56, 2.24, 7.54], "O51": [9.72, -0.35, 8.96], "O52": [9.34, 9.4, 11.16], "O53": [7.37, 5.11, 3.98], "O54": [0.77, 3.35, 5.64], "O55": [2.47, 0.75, 9.19], "O56": [6.58, 3.38, 6.86], "O57": [9.16, 0.73, 11.39], "O58": [6.99, 6.0, 8.78], "O59": [2.14, 1.23, 4.93], "O60": [10.07, 3.92, 1.77], "O61": [9.07, 3.21, 11.47], "O62": [11.26, 11.65, 2.22], "O63": [9.76, 5.94, 11.79], "O64": [7.19, 10.71, 2.08], "O65": [4.05, 1.13, 2.92], "O66": [3.71, 9.79, 6.68], "O67": [3.67, 7.16, 1.07], "O68": [7.88, 1.68, 8.68], "O69": [7.44, 4.88, 1.45], "O70": [4.62, 10.0, 9.46], "O71": [3.1, 1.89, 0.81], "O72": [10.48, 1.61, 4.68], "Si73": [2.78, 5.98, 4.74], "Si74": [9.98, 10.76, 10.54], "Si75": [8.7, 5.94, 4.43], "Si76": [4.84, 7.13, 11.24], "Si77": [7.92, 2.66, 7.37], "Si78": [7.03, 1.06, 2.18], "Si79": [4.93, 1.39, 4.27], "Si80": [2.52, 2.94, 11.58], "Si81": [6.42, 5.31, 2.64], "Si82": [0.9, 2.18, 4.51], "Si83": [8.86, 4.54, 0.78], "Si84": [5.93, 5.01, 9.49], "Si85": [1.97, 10.68, 10.0], "Si86": [0.98, 7.07, 6.77], "Si87": [5.77, 11.04, 9.24], "Si88": [3.6, 1.94, 9.15], "Si89": [0.27, 9.91, 5.64], "Si90": [10.96, 10.26, 3.03], "Zr91": [4.66, 3.81, 6.65], "Zr92": [7.49, 2.06, 10.69], "Zr93": [2.79, 0.36, 6.58], "Zr94": [4.33, 8.17, 2.81], "Zr95": [1.81, 8.16, 0.52], "Zr96": [3.41, 11.06, 1.43], "Zr97": [10.44, 4.83, 6.52], "Zr98": [10.13, 1.74, 1.04], "Zr99": [8.72, 0.71, 4.54], "Zr100": [6.85, 9.54, 0.31], "Zr101": [3.47, 3.27, 2.59], "Zr102": [7.64, 8.94, 3.62], "Zr103": [0.59, 4.82, 2.38], "Zr104": [3.64, 8.48, 8.39], "Zr105": [9.83, 7.77, 0.8], "Zr106": [5.68, 9.64, 5.95], "Zr107": [8.45, 10.87, 7.6], "Zr108": [7.38, 7.28, 7.28], "Cu109": [2.77, 5.06, 7.59]}}, "gap_in_hse06_ev": 5.5, "gap_in_r2scan_ev": 4.24, "levels": [{"charges": "+3/+2", "above_valence_edge_in_hse06_ev": 0.45, "below_conduction_edge_in_hse06_ev": 5.05, "above_valence_edge_in_r2scan_ev": -0.26, "notes_on_hse06": ["Here a carrier lies mainly on the film's atoms beyond the defect's first neighbours at charge +3, in a trap that the film has anyway or that the defect made."]}, {"charges": "+2/+1", "above_valence_edge_in_hse06_ev": 1.93, "below_conduction_edge_in_hse06_ev": 3.57, "above_valence_edge_in_r2scan_ev": 1.0}, {"charges": "+1/0", "above_valence_edge_in_hse06_ev": 4.79, "below_conduction_edge_in_hse06_ev": 0.71, "above_valence_edge_in_r2scan_ev": 3.9, "notes_on_hse06": ["Here a carrier lies mainly on the film's atoms beyond the defect's first neighbours at charge 0, in a trap that the film has anyway or that the defect made."]}, {"charges": "0/−1", "above_valence_edge_in_hse06_ev": 4.56, "below_conduction_edge_in_hse06_ev": 0.93, "above_valence_edge_in_r2scan_ev": 3.72, "notes_on_hse06": ["Here a carrier lies mainly on the film's atoms beyond the defect's first neighbours at charge 0, in a trap that the film has anyway or that the defect made."]}, {"charges": "+1/−1", "above_valence_edge_in_hse06_ev": 4.68, "below_conduction_edge_in_hse06_ev": 0.82, "above_valence_edge_in_r2scan_ev": 3.81}], "vertical_levels": [{"from_charge": "+2", "to_charge": "+1", "above_valence_edge_in_hse06_ev": 3.69, "below_conduction_edge_in_hse06_ev": 1.8}, {"from_charge": "+1", "to_charge": "+2", "above_valence_edge_in_hse06_ev": -0.01, "below_conduction_edge_in_hse06_ev": 5.51, "notes_on_hse06": ["Here it lies within the valence band."]}, {"from_charge": "−1", "to_charge": "0", "above_valence_edge_in_hse06_ev": 1.15, "below_conduction_edge_in_hse06_ev": 4.34}], "states_in_hse06": [{"charge": "+3", "unpaired_electrons": 2, "carriers": "some trapped elsewhere in the film", "lowest_of_the_charges_tried_at_fermi_levels": "below 0.45 eV", "formation_energy_in_r2scan_ev": -2.07, "correction_included_in_hse06_ev": 1.81, "bonds_of_the_added_Cu": "O at 1.85, O at 1.86, O at 2.03, O at 2.14 Å", "atoms_with_most_spin": [{"atom": "Cu109", "spin": 0.75}, {"atom": "O4", "spin": 0.52, "from_the_added_atom_angstrom": 6.7, "bonds": "Zr at 2.08, Zr at 2.21, Zr at 2.27, Zr at 2.81 Å"}, {"atom": "O45", "spin": 0.46, "from_the_added_atom_angstrom": 5.3, "bonds": "Zr at 2.12, Zr at 2.16, Zr at 2.17 Å"}], "other_minima": [{"uncorrected_energy_over_this_in_hse06_ev": 1.11, "unpaired_electrons": 0, "carriers": "on or beside the defect"}], "unpaired_electrons_tried_in_either_method": [0, 2], "starts": {"HSE06": 3, "r²SCAN": 17}, "largest_force_ev_per_angstrom": 0.02, "relaxed_positions_of_atoms_that_moved_over_0.15_angstrom": {"O1": [5.8, 6.71, 2.39], "O8": [6.18, 8.07, 10.99], "O9": [10.96, 9.02, 2.04], "O10": [3.65, 5.28, 6.06], "O14": [5.46, 5.53, 10.89], "O18": [1.31, 6.3, 5.33], "O23": [2.54, 4.91, 3.55], "O34": [3.96, 7.16, 9.64], "O35": [8.56, 6.13, 6.03], "O36": [5.54, 9.22, 3.8], "O41": [5.48, 8.13, 7.21], "O45": [7.34, 8.47, 5.46], "O46": [8.8, 7.31, 3.55], "O47": [3.54, 7.24, 4.21], "O48": [8.23, 8.93, 8.09], "O49": [6.81, 3.63, 9.89], "O54": [0.7, 3.48, 5.57], "O59": [2.16, 1.4, 4.95], "O67": [3.61, 7.34, 0.68], "Si76": [4.93, 7.05, 10.98], "Zr91": [4.71, 3.63, 6.58], "Zr94": [4.39, 8.08, 2.64], "Zr95": [1.67, 8.12, 0.75], "Zr102": [7.69, 9.04, 3.45], "Zr104": [3.66, 8.73, 8.32], "Cu109": [3.53, 5.93, 8.09]}}, {"charge": "+2", "unpaired_electrons": 1, "carriers": "on or beside the defect", "lowest_of_the_charges_tried_at_fermi_levels": "above 0.45 eV and below 1.93 eV", "formation_energy_in_r2scan_ev": -2.32, "correction_included_in_hse06_ev": 0.95, "bonds_of_the_added_Cu": "O at 1.85, O at 1.86, O at 2.03, O at 2.15 Å", "atoms_with_most_spin": [{"atom": "Cu109", "spin": 0.74}], "unpaired_electrons_tried_in_either_method": [1], "starts": {"HSE06": 1, "r²SCAN": 12}, "largest_force_ev_per_angstrom": 0.023, "relaxed_positions_of_atoms_that_moved_over_0.15_angstrom": {"O1": [5.8, 6.71, 2.42], "O8": [6.19, 8.09, 11.01], "O9": [11.0, 9.01, 2.09], "O10": [3.66, 5.26, 6.07], "O14": [5.48, 5.55, 10.88], "O23": [2.54, 4.89, 3.57], "O28": [0.72, 6.49, 1.61], "O34": [3.96, 7.18, 9.66], "O47": [3.55, 7.22, 4.23], "O49": [6.81, 3.63, 9.9], "O67": [3.63, 7.34, 0.68], "O69": [7.46, 4.73, 1.43], "Si76": [4.95, 7.07, 10.98], "Zr91": [4.72, 3.61, 6.6], "Zr94": [4.39, 8.09, 2.68], "Zr95": [1.68, 8.13, 0.75], "Zr104": [3.69, 8.75, 8.32], "Cu109": [3.54, 5.95, 8.1]}}, {"charge": "+1", "unpaired_electrons": 0, "carriers": "on or beside the defect", "lowest_of_the_charges_tried_at_fermi_levels": "above 1.93 eV and below 4.68 eV", "formation_energy_in_r2scan_ev": -1.33, "correction_included_in_hse06_ev": 0.35, "bonds_of_the_added_Cu": "O at 1.87, O at 1.87 Å", "other_minima": [{"uncorrected_energy_over_this_in_hse06_ev": 0.26, "unpaired_electrons": 0}], "unpaired_electrons_tried_in_either_method": [0, 2], "starts": {"HSE06": 2, "r²SCAN": 16}, "largest_force_ev_per_angstrom": 0.042, "relaxed_positions_of_atoms_that_moved_over_0.15_angstrom": {"O40": [2.31, 7.19, 7.68], "Cu109": [3.26, 5.72, 8.34]}}, {"charge": "0", "unpaired_electrons": 1, "carriers": "some trapped elsewhere in the film", "formation_energy_in_r2scan_ev": 2.58, "bonds_of_the_added_Cu": "O at 1.86, O at 1.86 Å", "atoms_with_most_spin": [{"atom": "Zr102", "spin": 0.26, "from_the_added_atom_angstrom": 7.1, "bonds": "O at 2.09, O at 2.12, O at 2.17, O at 2.24, O at 2.25, O at 2.37, O at 2.40, O at 2.65 Å"}, {"atom": "Zr100", "spin": 0.2, "from_the_added_atom_angstrom": 6.6, "bonds": "O at 1.99, O at 2.02, O at 2.12, O at 2.14, O at 2.26, O at 2.29 Å"}, {"atom": "Zr94", "spin": 0.16, "from_the_added_atom_angstrom": 6.3, "bonds": "O at 1.99, O at 1.99, O at 2.09, O at 2.14, O at 2.17, O at 2.38 Å"}], "other_minima": [{"uncorrected_energy_over_this_in_hse06_ev": 0.08, "unpaired_electrons": 1}, {"uncorrected_energy_over_this_in_hse06_ev": 0.17, "unpaired_electrons": 1}, {"uncorrected_energy_over_this_in_hse06_ev": 1.71, "unpaired_electrons": 1, "carriers": "on or beside the defect"}], "unpaired_electrons_tried_in_either_method": [1], "starts": {"HSE06": 4, "r²SCAN": 16}, "largest_force_ev_per_angstrom": 0.031, "relaxed_positions_of_atoms_that_moved_over_0.15_angstrom": {"O18": [1.45, 6.21, 5.4], "O22": [8.09, 8.37, 1.54], "O40": [2.35, 7.2, 7.66], "O47": [3.49, 7.4, 4.16], "Si73": [2.91, 6.01, 4.68], "Zr91": [4.71, 3.71, 6.54], "Zr94": [4.47, 8.29, 2.68], "Zr102": [7.53, 8.88, 3.52], "Zr104": [3.68, 8.63, 8.44], "Cu109": [3.29, 5.73, 8.31]}}, {"charge": "−1", "unpaired_electrons": 0, "carriers": "on or beside the defect", "lowest_of_the_charges_tried_at_fermi_levels": "above 4.68 eV", "formation_energy_in_r2scan_ev": 6.3, "correction_included_in_hse06_ev": -0.11, "bonds_of_the_added_Cu": "O at 2.08, Si at 2.33, O at 2.37 Å", "other_minima": [{"uncorrected_energy_over_this_in_hse06_ev": 0.26, "unpaired_electrons": 0}], "unpaired_electrons_tried_in_either_method": [0], "starts": {"HSE06": 2, "r²SCAN": 26}, "largest_force_ev_per_angstrom": 0.047, "relaxed_positions_of_atoms_that_moved_over_0.15_angstrom": {"O1": [5.91, 7.07, 2.61], "O5": [2.09, 9.45, 9.09], "O10": [3.92, 5.46, 5.71], "O12": [4.99, 4.56, 2.51], "O14": [5.4, 5.56, 10.92], "O18": [1.38, 6.21, 5.57], "O19": [3.03, 11.06, 11.17], "O21": [5.05, 1.15, 9.4], "O23": [2.33, 4.98, 3.6], "O25": [2.1, 4.48, 1.15], "O26": [0.67, 2.57, -0.16], "O28": [0.35, 6.34, 1.55], "O30": [9.91, 5.07, 4.43], "O31": [0.83, 7.55, 10.83], "O32": [3.24, 2.91, 10.01], "O34": [3.78, 7.31, 10.06], "O35": [8.56, 6.06, 6.17], "O37": [2.86, 9.97, 2.38], "O38": [9.78, 10.48, 6.12], "O40": [2.09, 4.91, 10.47], "O43": [1.18, 2.8, 2.99], "O44": [0.46, 8.41, 6.42], "O47": [3.21, 7.42, 4.02], "O50": [3.67, 2.26, 7.41], "O53": [7.15, 5.25, 4.07], "O54": [0.62, 3.42, 5.52], "O55": [2.47, 0.67, 8.76], "O59": [2.14, 1.39, 4.91], "O60": [9.94, 3.92, 1.9], "O65": [4.08, 1.36, 2.84], "O67": [3.67, 7.23, 0.89], "O69": [7.36, 4.9, 1.58], "O70": [4.77, 9.8, 9.45], "O71": [3.11, 2.39, 0.79], "Si75": [8.52, 6.0, 4.53], "Si76": [4.99, 7.1, 11.16], "Si80": [2.45, 3.41, 11.38], "Si81": [6.3, 5.5, 2.66], "Si85": [2.07, 10.79, 9.93], "Si86": [1.07, 7.02, 7.03], "Si88": [3.63, 1.82, 8.99], "Zr94": [4.16, 8.44, 2.61], "Zr95": [1.79, 6.46, 0.05], "Zr96": [3.6, 11.32, 1.26], "Zr101": [3.39, 3.42, 2.55], "Zr103": [0.4, 4.73, 2.63], "Cu109": [2.3, 6.02, 8.74]}}]}